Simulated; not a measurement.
{"formula": "ZrTi2Rh4As4", "space_group": "Pm", "property": "orbital make-up of the electronic states", "method": {"name": "r²SCAN, with Löwdin's projections of the states", "program": "our DFT code", "known_error": "In our tests on 61 crystals, our DFT code and VASP agreed within 0.05 eV on a centre and 1 point on a share nine times in ten, but another choice of orbitals often changes a share by 10 to 60% of itself, and typically moves a centre by 0.1 eV, or by 0.3 for an early metal's d and 0.7 for a metal's p."}, "notes": ["Our DFT code projects the states on free atoms' orbitals, made orthogonal by Löwdin's method, and our own script averages over energy, so counts and shares are approximate.", "A shell's centre is the mean energy of the middle 80% of its filled states, over all its element's atoms, and its marks are the means around their 10% and 90% points. Its count includes its share of the bonds, so a formally empty shell has one too.", "Energies are from the Fermi level, and states are counted down to −12 eV, or −17 for Zr 4d, Ti 3d, As 4s and As 4p. A shell may have gaps between its marks, so its centre is a mean and needn't be a level. Weight in a distant band can pull a mark far out, and the centre too.", "Densities of states are of both spins, and are converged to about 5%, except beside narrow peaks and in dips. Those at the Fermi level are averaged over about 0.1 eV, so beside a steep edge they take in its tail.", "The rest of the states lies in shells that aren't named, such as most elements' outer s, or in no orbital, as between the atoms. Most metals' empty p shells aren't projected on, so their neighbours' counts and shares take in part of that weight."], "structure": {"cell": {"a": 6.256, "b": 3.934, "c": 7.389, "beta": 90.68}, "sites": [["Zr", "1a", 0, 0, 0], ["Ti", "1b", 0.0681, 0.5, 0.6281], ["Ti", "1b", 0.5547, 0.5, 0.486], ["Rh", "1a", 0.3611, 0, 0.7414], ["Rh", "1a", 0.8771, 0, 0.3728], ["Rh", "1b", 0.1644, 0.5, 0.2592], ["Rh", "1b", 0.6851, 0.5, 0.8612], ["As", "1a", 0.2822, 0, 0.4159], ["As", "1a", 0.7626, 0, 0.6812], ["As", "1b", 0.3068, 0.5, 0.9429], ["As", "1b", 0.7579, 0.5, 0.1906]], "relaxed_in": "r²SCAN", "starting_structure": "a calculated one from the Open Quantum Materials Database"}, "values": {"filled_shells": {"Zr 4d": {"electrons_per_atom": 3.0, "centre_eV": -2.88, "lower_mark_eV": -7.4, "upper_mark_eV": -0.6}, "Ti 3d": {"electrons_per_atom": 2.9, "centre_eV": -2.03, "lower_mark_eV": -5.7, "upper_mark_eV": -0.3}, "Rh 4d": {"electrons_per_atom": 8.3, "centre_eV": -3.06, "lower_mark_eV": -5.4, "upper_mark_eV": -1.1}, "As 4s": {"electrons_per_atom": 1.6, "centre_eV": -12.17, "lower_mark_eV": -12.9, "upper_mark_eV": -7.7}, "As 4p": {"electrons_per_atom": 3.6, "centre_eV": -4.4, "lower_mark_eV": -6.3, "upper_mark_eV": -1.2}}, "states_at_the_fermi_level_per_eV_per_atom": 0.7, "mean_states_per_eV_per_atom_in_ranges_from_the_fermi_level": {"−1.5 to 0 eV": 0.65, "−0.3 to 0 eV": 0.58, "0 to 0.3 eV": 0.74, "0 to 1.5 eV": 0.66}, "shares_at_the_fermi_level_percent": {"Rh 4d": 37, "Ti 3d": 35, "As 4p": 14, "Zr 4d": 8, "As 4s": 1, "the rest": 5}, "states_at_the_fermi_level_per_eV_per_atom_of_its_element": {"Zr 4d": 0.62, "Ti 3d": 1.36, "Rh 4d": 0.71, "As 4s": 0.02, "As 4p": 0.27}}, "ground_state": {"method": "r²SCAN", "program": "our DFT code", "energy_above_hull_meV_per_atom": 108, "magnetic_order": "none"}, "notes_on_the_results": {"notes": ["Within 1.5 eV of the Fermi level the density of states, per eV and atom and averaged over about 0.1 eV, is highest (0.99) at the lower end of that range. Within 1.5 eV of the Fermi level it is lowest (0.39) at +0.50 eV."]}, "run_times": {"this_property": ["Our DFT code, r²SCAN single point with density of states (11 atoms, 270 k-points, 1,683-point k-mesh for the density of states): 56 s on 16 vCPUs (AMD EPYC)."]}}